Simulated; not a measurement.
{"formula": "EuFeO3", "space_group": "Pnma", "property": "a calculation that gave no result", "of": {"calculation": "magnetocrystalline anisotropy", "settings": {"functional": "r2SCAN", "self-consistent": true}}, "method": {"name": "magnetocrystalline anisotropy, for the crystal as relaxed in r²SCAN+U (U = 2.5 eV on Fe)", "program": "dft"}, "notes": ["The remaining notes are on the crystal's structure and ground state.", "r²SCAN puts Eu's filled 4f levels too high, which narrows the gap of a compound of divalent Eu or closes it, and its volume can be 5% too small. It also binds trivalent Eu too weakly, by about 0.6 eV for each Eu atom beyond its usual error, in our test against measurement.", "Beside the open 4f shell of trivalent Ce, Eu or Yb, the gap in r²SCAN+U usually opens at the 4f levels, and was 4 to 8 times too narrow in our tests on five oxides.", "r²SCAN+U can choose the wrong magnetic order, or give one to a crystal that really has none."], "caution": "The crystal's structure or ground state is in some doubt; see the notes after the results.", "structure": {"cell": {"a": 5.565, "b": 7.716, "c": 5.412}, "sites": [["Eu", "4c", 0.0502, 0.25, 0.493], ["Fe", "4a", 0, 0, 0], ["O", "4c", 0.472, 0.25, 0.5895], ["O", "8d", 0.1944, 0.5448, 0.6938]], "relaxed_in": "r²SCAN+U (U = 2.5 eV on Fe)", "starting_structure": "a measured one from the Crystallography Open Database"}, "ground_state": {"method": "r²SCAN+U", "program": "dft", "energy_above_hull_meV_per_atom": 0, "magnetic_order": "ferrimagnetic"}, "notes_on_the_results": {"notes": ["The anisotropy is not settled, since the spins' response to spin–orbit coupling comes out unstable. An unstable response may be the method's fault, or the calculated collinear order may be no minimum.", "The remaining notes are on the crystal's structure and ground state.", "Its Eu has a moment of about 6 μB, which marks it as trivalent, or nearly so. The real trivalent ion has no moment in its ground state, since its orbital moment, which is left out here, cancels its spin. r²SCAN+U also puts its one empty majority-spin 4f level at or just above the Fermi level, which closes any real gap or makes it far too narrow."]}, "run_times": {"this_calculation": ["r²SCAN single point with force-theorem magnetic anisotropy, stopped by an error, 3 runs (20 atoms, 64 k-points, spin-polarised): 46 s to 4.0 min each on 16 vCPUs (AMD EPYC), summing to 5.7 min."]}}